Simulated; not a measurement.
{"formula": "La4FeSb2Se10", "space_group": "Pbcm", "property": "a calculation that gave no result", "of": "relaxed structure and ground state", "method": {"name": "vdW-DF3-opt2", "program": "VASP 6.6.1", "in_general": "The crystal is relaxed with density functional theory in VASP, a plane-wave PAW code, using vdW-DF3-opt2, a nonlocal van der Waals functional, with spin. DFT starts from a learned potential's guess (PET-MAD or PET-OMat) where that lies near the starting structure, and from the starting structure too where the guess goes far. A few collinear magnetic orders are tried wherever a moment survives, and the relaxation keeps the starting symmetry unless such an order lowers it. All this is at 0 K, for perfectly ordered crystals, without zero-point energy, spin–orbit coupling or a Hubbard U. VASP gives the energies, forces and stresses, and our own optimiser moves the atoms and the cell, with the stress corrected for the finite cutoff."}, "notes": ["Its times may leave out other runs that it had begun."], "structure": {"relaxed_in": null, "starting_structure": "a measured one from the Crystallography Open Database", "before_relaxation": {"space_group": "Pbcm", "cell": {"a": 15.596, "b": 7.869, "c": 13.96}, "sites": [["La", "4c", 0.1208, 0.25, 0], ["La", "4c", 0.6236, 0.25, 0], ["La", "4d", 0.188, 0.6262, 0.25], ["La", "4d", 0.4354, 0.371, 0.25], ["Fe", "4c", 0.3764, 0.25, 0], ["Sb", "4d", 0.034, 0.9507, 0.25], ["Sb", "4d", 0.2842, 0.0493, 0.25], ["Se", "4d", 0.1292, 0.2439, 0.25], ["Se", "4d", 0.3706, 0.7579, 0.25], ["Se", "8e", 0.0444, 0.5813, 0.1029], ["Se", "8e", 0.207, 0.5836, 0.6026], ["Se", "8e", 0.2885, 0.0756, 0.6027], ["Se", "8e", 0.4652, 0.0824, 0.1061]]}}, "notes_on_the_results": {"notes": ["It was stopped before it finished."]}, "run_times": {"this_calculation": ["The learned potential PET-OMat, first guess at the structure, which DFT may not use (68 atoms): 9 s on 4 vCPUs (AMD EPYC).", "VASP, vdW-DF3-opt2 single point (68 atoms, 4 k-points, spin-polarised, light settings): 5.4 h on 32 vCPUs (AMD EPYC).", "The learned potential PET-OMat, finite-difference Hessian to precondition DFT's relaxation (68 atoms): 21 s on 4 vCPUs (AMD EPYC).", "VASP, vdW-DF3-opt2 relaxation, unfinished (68 atoms, 12 k-points, spin-polarised): 5.0 h on 32 vCPUs (AMD EPYC).", "Together these used 334 vCPU-hours."]}}